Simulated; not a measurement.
{"step": "O3* → O2* + O*", "covered_by": "hfac*, 3 in the cell, or 1.9 a nm²", "abbreviations": {"hfac": "hexafluoroacetylacetonate, C5HO2F6"}, "face": "Ir(111)", "about": "Part of a network of reactions for the thermal atomic layer deposition of Ir on itself. The slab was cut from the crystal at rev-vdW-DF2's lattice (a = 3.859 Å), and is 11.1 Å thick, with its lowest 67% of atoms held. In rev-vdW-DF2's tests of this slab with Cl, CO and an adatom, a finer k-mesh than the energies' moved an energy of adsorption by up to 0.02 eV (1.0%), a wider cell (where the site was the same) by 0.05 eV (2.3%), and more held layers by 0.06 eV (2.9%), where the percentages are of those energies' mean size.", "method": "Plane-wave PAW DFT in our DFT code. rev-vdW-DF2 made the structures and vibrations, from starts that learned potentials proposed, and r²SCAN+rVV10, optB88-vdW and RPBE are single points on those structures. optB88-vdW is close kin to rev-vdW-DF2, so their agreement shows little. RPBE has no dispersion, so it binds large fragments too weakly, to the slab and to each other. A star marks what is adsorbed. Energies are electronic, with no zero-point energy unless they say so. PET-MAD ran with D3 dispersion. The slab is Ir150, with its lowest 100 atoms held, in a cell of 1.61 nm² by 30 Å, with a dipole correction. Its k-mesh is 2×2 shifted for structures and 3×3 shifted for energies, which are extrapolated from a Gaussian smearing of 0.2 eV. Each energy had a search for lower electronic states. rev-vdW-DF2's also tested for a magnet, and the other methods have spin only where it found one. In a bond or a structure the slab's atoms are marked (s) and the layer's (l), and z is from the slab's highest atom under the layer alone. Atoms count as bonded within 1.22 times the sum of their covalent radii plus 0.1 Å, and hollows of different stacking aren't told apart. Wavenumbers are with the slab held still, so by the reduced mass the stretch of a bond to one of its atoms is too low, by up to about half where that atom is much the lighter. The layer is held still too, so the stretch of a heavy atom's bond to one of its light atoms can be several times too low. The layer's copies are spectators, and whatever the equation names is added to them. Every structure has that same count, which stay whole on the slab but are arranged anew, and its energy is taken against the layer alone, as its own search arranged it, which needn't be the lowest way. What is added can squeeze the spectators into the rest of a small cell, which can cost more than on a wide face at this coverage. Only a metal atom that is added, bare or in a complex, may bond to spectators, and not if one of its ligands is their like. Any other bond to one counts as another species, and so as another step. Whether such a layer would form, or last at a process's temperature, isn't tested here. Each reactant and product is at its lowest found, in a cell of its own with the whole layer. But O3* was sought by landing the free molecule, so a lower form may lie behind a barrier. A path may pass through such a form, and the values still count from the given one.", "the_layer_alone_in_rev-vdW-DF2": {"copies_by_their_bonds": {"C to 1 Ir (×2); O to 1 Ir (×2)": 3}}, "search": "The learned potential PET-MAD began 18 scans and 40 guesses with the bonds half made, tried tops in 64 further arrangements of the spectators, and refined the lowest. DFT tried 3 of its lowest paths, and a lower one may exist. Moves between sites, of the spectators too, are taken to be faster than the step.", "known_errors": ["Against 15 barriers of small molecules on Ru, Rh, Ir and NiAl, derived from measurements (three are those of functionals that match molecular beams, one of them RPBE), the mean absolute error was 0.41 eV (46% of the mean size) in rev-vdW-DF2, 0.50 (55%) in r²SCAN+rVV10, 0.35 (39%) in optB88-vdW and 0.16 (18%) in RPBE. On average rev-vdW-DF2 put the 7 from the gas 0.56 eV (77%) too low, the 5 splittings on the surface 0.29 eV (31%) too low and the 3 recombinations 0.28 eV (22%) too high. In rev-vdW-DF2, 29 differences between them of over 0.2 eV (0.87 on average) were 58% off, and 86% had the right sign. So rev-vdW-DF2 missed our pass mark (0.2 eV and 25%, with differences under 50% off and 85% right in sign). RPBE met it. Trends between faces are barely tested. No measured case had a halogen, a precursor or a large ligand, or was on Mo or a silicide.", "That check is of clean faces. Among spectators only two values were checked, water's binding among O on Ru and CO's barrier to burning among O on Rh (with 0.44 of a layer, against the measured 0.5), and the mean absolute error was 0.18 eV (20% of the mean size) in rev-vdW-DF2, 0.33 (37%) in r²SCAN+rVV10, 0.18 (21%) in optB88-vdW and 0.27 (30%) in RPBE. These are too few for a pass.", "A lower arrangement may exist. A fragment that is no step's reactant has seldom had such a start.", "Of 161 random states and tops on covered faces, a search twice as long from another seed found one lower by over 0.1 eV for 29 (18%), by 1.12 eV at most, and only a higher one for 25. It found one for 1 of the 2 that had none.", "In 14 random cases with no spin in the narrower cells, VASP's r²SCAN+rVV10 gave the saddles' heights over their two ends within 0.008 eV of this program's on average (1.0% of their mean size), and 0.04 eV at worst."], "outcome": "On the lowest proposed path DFT found no saddle, and its start relaxed straight to the products. The top is no stationary point: DFT relaxed it with its reacting coordinates held where PET-MAD's path was highest, and with springs on any other bond within the adsorbate that was about to part.", "top_above_the_reactants_eV": {"covered": {"rev-vdW-DF2": -0.03, "r²SCAN+rVV10": 0.09, "optB88-vdW": -0.06, "RPBE": -0.25, "range": "0.34 eV, 316% of their mean size (0.15 eV without RPBE)"}}, "top_above_the_free_molecule_eV": {"covered": {"rev-vdW-DF2": -2.54, "r²SCAN+rVV10": -2.94, "optB88-vdW": -2.65, "RPBE": -1.33, "range": "1.61 eV, 68% of their mean size (0.40 eV without RPBE)", "signs": "agree"}}, "top_above_the_products_eV": {"covered": {"rev-vdW-DF2": 2.01, "r²SCAN+rVV10": 2.15, "optB88-vdW": 1.98, "RPBE": 2.0, "range": "0.17 eV, 8% of their mean size (0.17 eV without RPBE)"}}, "reaction_energy_eV": {"covered": {"rev-vdW-DF2": -2.04, "r²SCAN+rVV10": -2.06, "optB88-vdW": -2.04, "RPBE": -2.25, "range": "0.21 eV, 10% of their mean size (0.02 eV without RPBE)", "signs": "agree"}, "clean": {"rev-vdW-DF2": -2.21, "r²SCAN+rVV10": -2.34, "optB88-vdW": -2.23, "RPBE": -2.12}}, "entrance": "PET-MAD pressed the molecule through the layer onto the slab and lifted it off in several ways, and DFT relaxed only the highest point of the lowest one or two, with the height of its centre held and springs that keep its bonds from stretching far, which can raise it. A point whose layer then moved by over 0.8 Å is passed over, so the easiest way in may be lower. It lay 6.9 Å from the slab, and at -0.07 eV against the free molecule in rev-vdW-DF2. So no clear barrier over the gas was seen, but the potential may hide one further in.", "rates": {"about": "By transition-state theory, at kT/h over the highest in free energy of the top and the two sides, with no tunnelling, diffusion or count of equivalent paths. Where two fragments meet, a constant is per site, and is to be multiplied by both coverages. The adsorbate's atoms vibrate harmonically on a rigid slab, with imaginary modes and those under 50 cm⁻¹ raised to that, which understates the entropy of what is loosely bound. They leave out the layer's own vibrations and the entropy of its arrangements.", "°C": [200, 300, 400], "forward": {"rev-vdW-DF2_zero_point_change_to_the_top_eV": 0.01, "rev-vdW-DF2_prefactor_over_the_top_at_300_°C_per_s": "8.2e+11", "log10_rate_constant_per_s": {"rev-vdW-DF2": [12.2, 12.1, 12.1], "r²SCAN+rVV10": [10.9, 11.1, 11.2], "optB88-vdW": [12.5, 12.4, 12.3], "RPBE": [13.0, 13.1, 13.1], "range": [2.1, 2.0, 1.9], "range_without_RPBE": [1.6, 1.3, 1.1]}}, "backward": {"rev-vdW-DF2_zero_point_change_to_the_top_eV": -0.01, "rev-vdW-DF2_prefactor_over_the_top_at_300_°C_per_s": "1.2e+13", "log10_rate_constant_per_s": {"rev-vdW-DF2": [-8.2, -4.4, -1.8], "r²SCAN+rVV10": [-9.7, -5.7, -2.9], "optB88-vdW": [-7.9, -4.2, -1.6], "RPBE": [-9.7, -5.4, -2.4], "range": [1.8, 1.5, 1.3], "range_without_RPBE": [1.8, 1.5, 1.3]}}, "from_the_gas": {"about": "Of an ideal gas that is trapped at every collision, and then either leaves or takes this step, on 15 sites a nm². It assumes a free way to where the path begins, which may be a ready hole in the layer, so the real chance may be orders of magnitude lower.", "collisions_per_site_and_s_at_10_Pa": [12000.0, 11000.0, 9800.0], "log10_chance_per_collision_if_the_way_in_is_free": {"rev-vdW-DF2": [0.0, 0.0, 0.0], "r²SCAN+rVV10": [0.0, 0.0, 0.0], "optB88-vdW": [0.0, 0.0, 0.0], "RPBE": [0.0, 0.0, 0.0], "range": [0.0, 0.0, 0.0], "range_without_RPBE": [0.0, 0.0, 0.0]}}}, "in_rev-vdW-DF2": {"apart": {"O3*": "O to 1 Ir (×2)", "O*": "O to 3 Ir", "O2*": "O to 1 Ir; O to 2 Ir"}, "along_the_path": {"top": {"eV_against_the_top_on_the_structures_mesh": 0.0, "parting_O1–O2_Å": 1.64, "bonded": "O to 1 Ir (×3)"}, "after": {"eV_against_the_top_on_the_structures_mesh": -0.94, "parting_O1–O2_Å": 2.55, "bonded": "O to 1 Ir (×3)"}}, "at_the_top": {"bonds_to_the_slab_Å": {"O1–Ir(s)": [1.9], "O2–Ir(s)": [2.34], "O3–Ir(s)": [2.02]}, "own_bonds_Å": {"O1–O2": 1.64, "O2–O3": 1.37}, "bader_charge_e": -0.85, "bader_charges_e": {"O1": -0.45, "O2": -0.09, "O3": -0.31}, "work_function_eV": {"the_layer_alone": 6.14, "with_it": 6.2}, "wavenumbers_cm-1": "326i 112 155 221 332 457 530 571 782", "to_the_nearest_spectators_Å": ["O1–H(l) 2.54", "O3–O(l) 2.69", "O2–F(l) 3.27"], "structure_Å": "O1 0.00 0.00 1.81; O2 -0.09 1.62 2.00; O3 1.21 2.03 1.90; Ir(s) 0.30 -0.26 -0.05; Ir(s) -1.03 2.11 -0.08; Ir(s) 1.70 2.12 -0.06; H(l) 1.08 -2.17 2.57; O(l) 0.05 4.46 1.97; F(l) -2.45 0.99 4.17"}}, "notes": ["On the clean face's lowest proposed path DFT found no saddle, as it only falls towards the products, so there is no top to compare.", "Some of the clean face's values are from a cell of another width.", "Where a top lies below the reactants or the products, the barrier is only the rise to the higher of those."], "doubts": ["Some of these results are doubtful; see the notes after them."], "notes_on_the_results": {"doubts": ["In rev-vdW-DF2 3 of 4 starts of O3* didn't stay as they were. The lowest of those became O2* + O*, 2.02 eV below the given state, which may be short-lived.", "On PET-MAD 21 of 56 starts of O3* broke up, so it may split where it reaches the slab, as most of those starts put it in a ready hole in the layer. Its state is only the lowest that stayed whole.", "In rev-vdW-DF2 1 of 2 starts of O3* on the clean face didn't stay as they were. The lowest of those became O2* + O*, 2.06 eV below the given state, which may be short-lived.", "On PET-MAD 43 of 48 starts of O3* on the clean face broke up, so it may split as it lands. Its state is only the lowest that stayed whole."]}, "run_times": ["a search for a fragment's layers with the learned potential PET-MAD (234 atoms): 5,997 s on 16 vCPUs (AMD EPYC).", "anneals by molecular dynamics, and relaxations with a learned potential, and not DFT (192 atoms): 169 s on one shared H100.", "relaxations with a learned potential, and not DFT (192 atoms): 3 s on one shared H100.", "rev-vdW-DF2 relaxation of a slab in our DFT code, 4 runs (192 atoms): 476 to 725 s each on 16 vCPUs (AMD EPYC).", "a run of our DFT code that needed more memory, 3 runs (192 to 195 atoms): 392 to 481 s each on 16 vCPUs (AMD EPYC, Intel Xeon).", "a run of our DFT code that needed more memory (192 atoms): 1,212 s on 32 vCPUs (AMD EPYC).", "rev-vdW-DF2 single point on a slab in our DFT code, with a search for lower electronic states (192 atoms): 1,584 s on 60 vCPUs (Intel Xeon).", "a search for a fragment's poses with the learned potential PET-MAD (153 atoms): 1,527 s on 16 vCPUs (Intel Xeon).", "a search for a step's saddles with the learned potential PET-MAD, 2 runs (153 to 195 atoms): 2,978 to 3,307 s each on 16 vCPUs (Intel Xeon).", "a search for a fragment's poses among spectators with the learned potential PET-MAD (195 atoms): 1,815 s on 16 vCPUs (AMD EPYC).", "rev-vdW-DF2 search for a saddle and its ends in our DFT code, with the learned potential PET-MAD choosing the steps (195 atoms): 9,916 s on 16 vCPUs (AMD EPYC).", "rev-vdW-DF2 single point on a slab in our DFT code, with a search for lower electronic states, 2 runs (192 to 195 atoms): 842 to 1,171 s each on 32 vCPUs (AMD EPYC).", "r²SCAN+rVV10 single point on a slab in our DFT code, with a search for lower electronic states, 2 runs (192 to 195 atoms): 941 to 1,039 s each on 16 vCPUs (AMD EPYC).", "optB88-vdW single point on a slab in our DFT code, with a search for lower electronic states, 2 runs (192 to 195 atoms): 229 to 357 s each on 16 vCPUs (AMD EPYC).", "RPBE single point on a slab in our DFT code, with a search for lower electronic states, 2 runs (192 to 195 atoms): 222 to 304 s each on 16 vCPUs (AMD EPYC).", "rev-vdW-DF2 single point on a slab in our DFT code, with a search for lower electronic states (192 atoms): 203 s on 16 vCPUs (AMD EPYC).", "rev-vdW-DF2 force constants of an adsorbate by finite differences in our DFT code (195 atoms): 2,336 s on 16 vCPUs (Intel Xeon)."]}